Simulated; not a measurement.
{"formula": "BaLa2CoO5", "space_group": "Immm", "property": "Bader charges", "method": {"name": "r²SCAN+U (U = 2.3 eV on Co), with Bader's analysis of the density", "program": "our DFT code", "known_error": "In our tests on over 100 crystals, our DFT code's and VASP's mean charges of an element differed by 0.01 e in the median, and by about 0.3 e at most, in perchlorates, where our DFT code's match a calculation with all the electrons."}, "notes": ["A Bader charge is not an oxidation state: in a salt it's usually smaller, and in an alloy it also counts how the atoms share the space.", "Our own script averages the atoms' charges, and gives any maximum of the density on a bond between two like atoms of a non-metal or metalloid to those atoms.", "The remaining notes are on the crystal's structure and ground state.", "In our tests on oxides, the gap in r²SCAN with a U missed measured ones by 0.5 eV on average, and was about as often too wide as too narrow.", "r²SCAN+U can choose the wrong magnetic order, or give one to a crystal that really has none."], "structure": {"cell": {"a": 3.866, "b": 6.063, "c": 11.983}, "sites": [["Ba", "2a", 0, 0, 0], ["La", "4j", 0.5, 0, 0.2974], ["Co", "2c", 0.5, 0.5, 0], ["O", "2d", 0.5, 0, 0.5], ["O", "8l", 0, 0.2436, 0.3568]], "relaxed_in": "r²SCAN+U (U = 2.3 eV on Co)", "starting_structure": "a calculated one from the Open Quantum Materials Database"}, "values": {"mean_charges_e": {"Ba": 1.57, "La": 2.05, "Co": 1.31, "O": -1.39}, "mean_basin_volumes_Å3": {"Ba": 24.7, "La": 18.2, "Co": 9.2, "O": 14.0}}, "ground_state": {"method": "r²SCAN+U", "program": "our DFT code", "energy_above_hull_meV_per_atom": 18, "magnetic_order": "antiferromagnetic"}, "notes_on_the_results": {"notes": ["The remaining notes are on the crystal's structure and ground state.", "The crystal lies 18 meV per atom above another structure of this formula, one from our own calculations in space group I4/mcm."]}, "run_times": {"this_property": ["Our DFT code, r²SCAN+U single point with Bader charges (18 atoms, 160 k-points, spin-polarised): 28 s on 16 vCPUs (AMD EPYC)."]}}